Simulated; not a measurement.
{"formula": "KHgSbS3", "space_group": "C2/c", "property": "spin–orbit splittings at the band edges", "method": {"name": "r²SCAN with spin–orbit coupling", "program": "dft", "known_error": "In our tests on 11 semiconductors with no atom heavier than tellurium, r²SCAN's split-off energies were typically 5% under the measured ones (in Carrier and Wei, arXiv:cond-mat/0403409), while its gaps are usually too narrow, and its spin splittings have had only one test against measurement (Sakano et al., arXiv:1205.3005)."}, "notes": ["The bands, and so the gap, were made self-consistent with spin–orbit coupling, with no atom moved.", "The crystal has an inversion, which with time reversal keeps every level twofold, so no band's spins are split.", "Coordinates of k are in the reciprocal axes of the conventional cell.", "The remaining notes are on the crystal's structure and ground state.", "The gap in r²SCAN+rVV10 is typically 20 to 30% too narrow, by our tests."], "structure": {"cell": {"a": 9.018, "b": 8.582, "c": 16.936, "beta": 104.74}, "sites": [["K", "8f", 0.1791, 0.0677, 0.0798], ["Hg", "4e", 0, 0.3021, 0.25], ["Hg", "4e", 0, 0.8196, 0.25], ["Sb", "8f", 0.1696, 0.4175, 0.5942], ["S", "8f", 0.0287, 0.2255, 0.8972], ["S", "8f", 0.1092, 0.256, 0.3971], ["S", "8f", 0.2359, 0.4976, 0.7339]], "relaxed_in": "r²SCAN+rVV10", "starting_structure": "a measured one from the Crystallography Open Database"}, "values": {"r²SCAN_gap_without_the_coupling_eV": 1.94, "r²SCAN_gap_with_the_coupling_eV": 1.93, "valence_top_at": "zone-boundary point k = (1, 0, 0)", "conduction_bottom_at": "Γ", "valence_spin_splitting_meV": 0, "valence_spin_splitting_coefficient_α_eV_Å": 0, "conduction_spin_splitting_meV": 0, "conduction_spin_splitting_coefficient_α_eV_Å": 0}, "ground_state": {"method": "r²SCAN+rVV10", "program": "dft", "energy_above_hull_meV_per_atom": 1, "magnetic_order": "none"}, "notes_on_the_results": {"notes": ["Without the coupling, neither edge is a threefold level that lies clear of the other bands, so no split-off energy is given."]}, "run_times": {"this_property": ["r²SCAN single point (24 atoms, 18 k-points): 22 s on 4 vCPUs (AMD EPYC).", "r²SCAN single point (24 atoms, 75 k-points): 19 s on 16 vCPUs (AMD EPYC).", "r²SCAN single point with band energies, 3 runs (24 atoms, 18 k-points): from 9 s (bands at 10 k-points) to 20 s (bands at 52 k-points) on 16 vCPUs (AMD EPYC), summing to 39 s.", "r²SCAN+SOC single point with band energies (24 atoms, 18 k-points, with a search for the band edges over many further k-points): 41 s on 16 vCPUs (AMD EPYC).", "Together these used 28 vCPU-minutes."]}}